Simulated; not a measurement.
{"series": "added Cl, on bare Ag(100)", "what_changes": "the coverage", "about": "These values are gathered from the members' own records, and the series may have further members that aren't given here. A pair of members is compared in the methods that have both. The methods disagree on it if two put it in opposite orders, each by more than any stated margin, and it's otherwise too close to tell if one is within that margin. Signs are counted likewise. A percentage is null where the mean size is within the margin. Agreement between methods doesn't show that they're right.", "quantities": [{"quantity": "the mean energy of 1/2 Cl₂(g) → Cl(surface), in eV", "methods_and_checks": ["r²SCAN+rVV10, on the lowest structures that a search on learned potentials and DFT's relaxations found. A mean or a change counts from the starting surface. RPBE and rev-vdW-DF2 are single points on the r²SCAN+rVV10 structures and lattice, and of those only rev-vdW-DF2 has dispersion. The cell keeps the untreated lattice, so a modified layer can be strained. Energies have no zero-point, thermal or spin–orbit terms, and none is a barrier. Against measurements, r²SCAN+rVV10 overbound atoms on metals by a mean 12% of their bonds (28% for halogens), where RPBE erred by 5%, and its shifts of levels were off by 38%. Both missed our marks."], "members": [{"member": "0.8 per nm², or 1/16 for each (1×1) cell of the unreconstructed face", "note": "The added atoms lie on the surface, and break none of its back bonds.", "r²SCAN+rVV10": -2.17, "RPBE": -1.37, "rev-vdW-DF2": -1.78}, {"member": "3.0 per nm², or 1/4 for each (1×1) cell of the unreconstructed face", "note": "The added atoms lie on the surface, and break none of its back bonds.", "r²SCAN+rVV10": -2.18, "RPBE": -1.38, "rev-vdW-DF2": -1.8}, {"member": "6.0 per nm², or 1/2 for each (1×1) cell of the unreconstructed face", "note": "The added atoms lie on the surface, and break none of its back bonds.", "r²SCAN+rVV10": -2.12, "RPBE": -1.33, "rev-vdW-DF2": -1.77}, {"member": "9.0 per nm², or 3/4 for each (1×1) cell of the unreconstructed face", "note": "Back bonds broken in the cell: 20. Added atoms that lie beneath a neighbour: 2. Atoms other than H, N, O, S and halogens that lie over 1.2 Å from the starting places that they best match: 3 Ag (up to 4.1 Å; 3 lifted by over 1.5 Å, and at most 2.7).", "r²SCAN+rVV10": -1.76, "RPBE": -1.05, "rev-vdW-DF2": -1.45}, {"member": "12.0 per nm², or 1 for each (1×1) cell of the unreconstructed face", "note": "Back bonds broken in the cell: 50. Added atoms that lie beneath a neighbour: 7. Atoms other than H, N, O, S and halogens that lie over 1.2 Å from the starting places that they best match: 9 Ag (up to 4.9 Å; 9 lifted by over 1.5 Å, and at most 2.9). With so many moved, another matching of the atoms could give far fewer broken and new bonds. New bonds among the surface's own atoms: 7 Ag–Ag.", "r²SCAN+rVV10": -1.66, "RPBE": -0.99, "rev-vdW-DF2": -1.35}, {"member": "18.1 per nm², or 3/2 for each (1×1) cell of the unreconstructed face", "note": "Back bonds broken in the cell: 80. Added atoms that lie beneath a neighbour: 16. Atoms other than H, N, O, S and halogens that lie over 1.2 Å from the starting places that they best match: 16 Ag (up to 4.5 Å; 16 lifted by over 1.5 Å, and at most 4.4). With so many moved, another matching of the atoms could give far fewer broken and new bonds. The added atoms have parted a group of 8 of its own atoms from the rest, so which atom came from where is unsure.", "r²SCAN+rVV10": -1.51, "RPBE": -0.98, "rev-vdW-DF2": -1.24}], "agreement": {"margin": 0.03, "all methods": {"on_each_member's_sign": {"agree": 6, "disagree": 0}, "on_each_pair's_order": {"agree": 11, "disagree": 0, "too_close_to_tell": 4}}, "RPBE against r²SCAN+rVV10": {"on_each_member's_sign": {"agree": 6, "disagree": 0}, "on_each_pair's_order": {"agree": 13, "disagree": 0, "too_close_to_tell": 2}, "mean_difference": 0.717, "mean_absolute_difference_as_percent_of_the_mean_size": 37.7, "mean_absolute_difference_in_changes_between_members_as_percent_of_their_mean_size": 34.7}, "rev-vdW-DF2 against r²SCAN+rVV10": {"on_each_member's_sign": {"agree": 6, "disagree": 0}, "on_each_pair's_order": {"agree": 12, "disagree": 0, "too_close_to_tell": 3}, "mean_difference": 0.335, "mean_absolute_difference_as_percent_of_the_mean_size": 17.6, "mean_absolute_difference_in_changes_between_members_as_percent_of_their_mean_size": 16.2}}}, {"quantity": "the change of the work function, in eV", "methods_and_checks": [{"for": ["0.8 per nm², or 1/16 for each (1×1) cell of the unreconstructed face", "3.0 per nm², or 1/4 for each (1×1) cell of the unreconstructed face", "6.0 per nm², or 1/2 for each (1×1) cell of the unreconstructed face"], "about": "r²SCAN+rVV10, on the lowest structures that a search on learned potentials and DFT's relaxations found. A mean or a change counts from the starting surface. RPBE and rev-vdW-DF2 are single points on the r²SCAN+rVV10 structures and lattice, and of those only rev-vdW-DF2 has dispersion. The cell keeps the untreated lattice, so a modified layer can be strained. Energies have no zero-point, thermal or spin–orbit terms, and none is a barrier. Against measurements, r²SCAN+rVV10 overbound atoms on metals by a mean 12% of their bonds (28% for halogens), where RPBE erred by 5%, and its shifts of levels were off by 38%. Both missed our marks."}, {"for": ["9.0 per nm², or 3/4 for each (1×1) cell of the unreconstructed face", "12.0 per nm², or 1 for each (1×1) cell of the unreconstructed face", "18.1 per nm², or 3/2 for each (1×1) cell of the unreconstructed face"], "about": "r²SCAN+rVV10, on the lowest structures that a search on learned potentials and DFT's relaxations found. A mean or a change counts from the starting surface. RPBE and rev-vdW-DF2 are single points on the r²SCAN+rVV10 structures and lattice, and of those only rev-vdW-DF2 has dispersion. The cell keeps the untreated lattice, so a modified layer can be strained. Energies have no zero-point, thermal or spin–orbit terms, and none is a barrier. Against measurements, r²SCAN+rVV10 overbound atoms on metals by a mean 12% of their bonds (28% for halogens), where RPBE erred by 5%, and its shifts of levels were off by 38%. Both missed our marks. A rebuilt layer's shift of levels depends on the structure that its search ended in, which all the methods share. In 76 such layers a second search moved it by a mean 22% (0.24 eV) in r²SCAN+rVV10, and by up to 2 eV, with a change of sign. It moved 78 plain overlayers' shifts by a mean 4%, and seven of those by 0.05 to 0.5 eV."}], "members": [{"member": "0.8 per nm², or 1/16 for each (1×1) cell of the unreconstructed face", "r²SCAN+rVV10": 0.25, "RPBE": 0.26, "rev-vdW-DF2": 0.24}, {"member": "3.0 per nm², or 1/4 for each (1×1) cell of the unreconstructed face", "r²SCAN+rVV10": 0.92, "RPBE": 0.93, "rev-vdW-DF2": 0.85}, {"member": "6.0 per nm², or 1/2 for each (1×1) cell of the unreconstructed face", "r²SCAN+rVV10": 1.71, "RPBE": 1.68, "rev-vdW-DF2": 1.52}, {"member": "9.0 per nm², or 3/4 for each (1×1) cell of the unreconstructed face", "r²SCAN+rVV10": 1.62, "RPBE": 1.57, "rev-vdW-DF2": 1.42}, {"member": "12.0 per nm², or 1 for each (1×1) cell of the unreconstructed face", "r²SCAN+rVV10": 1.41, "RPBE": 1.37, "rev-vdW-DF2": 1.24}, {"member": "18.1 per nm², or 3/2 for each (1×1) cell of the unreconstructed face", "r²SCAN+rVV10": 2.25, "RPBE": 2.07, "rev-vdW-DF2": 1.9}], "agreement": {"margin": 0.03, "all methods": {"on_each_member's_sign": {"agree": 6, "disagree": 0}, "on_each_pair's_order": {"agree": 15, "disagree": 0}}, "RPBE against r²SCAN+rVV10": {"on_each_member's_sign": {"agree": 6, "disagree": 0}, "on_each_pair's_order": {"agree": 15, "disagree": 0}, "mean_difference": -0.0467, "mean_absolute_difference_as_percent_of_the_mean_size": 3.9, "mean_absolute_difference_in_changes_between_members_as_percent_of_their_mean_size": 9.1}, "rev-vdW-DF2 against r²SCAN+rVV10": {"on_each_member's_sign": {"agree": 6, "disagree": 0}, "on_each_pair's_order": {"agree": 15, "disagree": 0}, "mean_difference": -0.165, "mean_absolute_difference_as_percent_of_the_mean_size": 12.1, "mean_absolute_difference_in_changes_between_members_as_percent_of_their_mean_size": 16.8}}}, {"quantity": "the energy to take off Ag(g), in eV", "methods_and_checks": ["r²SCAN+rVV10. Each value is one local removal from the lowest structure that a search found, with ligands from within 5 Å. What stays behind was only relaxed, so a value is an upper bound, and can jump by several eV between members with the atom that was within reach and how well its hole heals. All the methods share those structures, so their agreement doesn't make such a jump a trend in etching. None has been checked against a measurement. RPBE and rev-vdW-DF2 are single points on the r²SCAN+rVV10 structures and lattice, and of those only rev-vdW-DF2 has dispersion. The cell keeps the untreated lattice, so a modified layer can be strained. Energies have no zero-point, thermal or spin–orbit terms, and none is a barrier."], "members": [{"member": "0.8 per nm², or 1/16 for each (1×1) cell of the unreconstructed face", "note": "Bonds cut: 8 Ag–Ag and 1 Ag–Cl.", "r²SCAN+rVV10": 3.57, "RPBE": 2.19, "rev-vdW-DF2": 3.1}, {"member": "3.0 per nm², or 1/4 for each (1×1) cell of the unreconstructed face", "note": "Bonds cut: 8 Ag–Ag and 2 Ag–Cl.", "r²SCAN+rVV10": 3.52, "RPBE": 2.07, "rev-vdW-DF2": 3.03}, {"member": "6.0 per nm², or 1/2 for each (1×1) cell of the unreconstructed face", "note": "Bonds cut: 8 Ag–Ag and 2 Ag–Cl.", "r²SCAN+rVV10": 3.6, "RPBE": 2.18, "rev-vdW-DF2": 3.12}, {"member": "9.0 per nm², or 3/4 for each (1×1) cell of the unreconstructed face", "note": "Bonds cut: 7 Ag–Ag and 2 Ag–Cl.", "r²SCAN+rVV10": 3.17, "RPBE": 1.96, "rev-vdW-DF2": 2.76}, {"member": "12.0 per nm², or 1 for each (1×1) cell of the unreconstructed face", "note": "Bonds cut: 3 Ag–Ag and 4 Ag–Cl.", "r²SCAN+rVV10": 3.08, "RPBE": 1.9, "rev-vdW-DF2": 2.61}, {"member": "18.1 per nm², or 3/2 for each (1×1) cell of the unreconstructed face", "note": "Bonds cut: 2 Ag–Ag and 5 Ag–Cl.", "r²SCAN+rVV10": 4.2, "RPBE": 2.55, "rev-vdW-DF2": 3.49}], "agreement": {"margin": 0.03, "all methods": {"on_each_member's_sign": {"agree": 6, "disagree": 0}, "on_each_pair's_order": {"agree": 14, "disagree": 0, "too_close_to_tell": 1}}, "RPBE against r²SCAN+rVV10": {"on_each_member's_sign": {"agree": 6, "disagree": 0}, "on_each_pair's_order": {"agree": 14, "disagree": 0, "too_close_to_tell": 1}, "mean_difference": -1.38, "mean_absolute_difference_as_percent_of_the_mean_size": 39.2, "mean_absolute_difference_in_changes_between_members_as_percent_of_their_mean_size": 44.8}, "rev-vdW-DF2 against r²SCAN+rVV10": {"on_each_member's_sign": {"agree": 6, "disagree": 0}, "on_each_pair's_order": {"agree": 14, "disagree": 0, "too_close_to_tell": 1}, "mean_difference": -0.505, "mean_absolute_difference_as_percent_of_the_mean_size": 14.3, "mean_absolute_difference_in_changes_between_members_as_percent_of_their_mean_size": 22.6}}}, {"quantity": "the energy to take off AgCl(g), in eV", "methods_and_checks": ["r²SCAN+rVV10. Each value is one local removal from the lowest structure that a search found, with ligands from within 5 Å. What stays behind was only relaxed, so a value is an upper bound, and can jump by several eV between members with the atom that was within reach and how well its hole heals. All the methods share those structures, so their agreement doesn't make such a jump a trend in etching. None has been checked against a measurement. RPBE and rev-vdW-DF2 are single points on the r²SCAN+rVV10 structures and lattice, and of those only rev-vdW-DF2 has dispersion. The cell keeps the untreated lattice, so a modified layer can be strained. Energies have no zero-point, thermal or spin–orbit terms, and none is a barrier."], "members": [{"member": "0.8 per nm², or 1/16 for each (1×1) cell of the unreconstructed face", "note": "Bonds cut: 8 Ag–Ag and 3 Ag–Cl. It had 1 of its 1 ligand already.", "r²SCAN+rVV10": 3.87, "RPBE": 2.02, "rev-vdW-DF2": 3.24}, {"member": "3.0 per nm², or 1/4 for each (1×1) cell of the unreconstructed face", "note": "Bonds cut: 8 Ag–Ag and 4 Ag–Cl. It had 1 of its 1 ligand already.", "r²SCAN+rVV10": 3.76, "RPBE": 1.8, "rev-vdW-DF2": 3.12}, {"member": "6.0 per nm², or 1/2 for each (1×1) cell of the unreconstructed face", "note": "Bonds cut: 8 Ag–Ag and 4 Ag–Cl. It had 1 of its 1 ligand already.", "r²SCAN+rVV10": 3.62, "RPBE": 1.66, "rev-vdW-DF2": 3.03}, {"member": "9.0 per nm², or 3/4 for each (1×1) cell of the unreconstructed face", "note": "Bonds cut: 1 Ag–Ag and 4 Ag–Cl. It had 1 of its 1 ligand already.", "r²SCAN+rVV10": 2.6, "RPBE": 0.87, "rev-vdW-DF2": 2.13}, {"member": "12.0 per nm², or 1 for each (1×1) cell of the unreconstructed face", "note": "Bonds cut: 3 Ag–Ag and 6 Ag–Cl. It had 1 of its 1 ligand already.", "r²SCAN+rVV10": 2.78, "RPBE": 0.88, "rev-vdW-DF2": 2.17}, {"member": "18.1 per nm², or 3/2 for each (1×1) cell of the unreconstructed face", "note": "Bonds cut: 2 Ag–Ag and 6 Ag–Cl. It had 1 of its 1 ligand already.", "r²SCAN+rVV10": 3.16, "RPBE": 1.15, "rev-vdW-DF2": 2.52}], "agreement": {"margin": 0.03, "all methods": {"on_each_member's_sign": {"agree": 6, "disagree": 0}, "on_each_pair's_order": {"agree": 14, "disagree": 0, "too_close_to_tell": 1}}, "RPBE against r²SCAN+rVV10": {"on_each_member's_sign": {"agree": 6, "disagree": 0}, "on_each_pair's_order": {"agree": 14, "disagree": 0, "too_close_to_tell": 1}, "mean_difference": -1.9, "mean_absolute_difference_as_percent_of_the_mean_size": 57.7, "mean_absolute_difference_in_changes_between_members_as_percent_of_their_mean_size": 18.4}, "rev-vdW-DF2 against r²SCAN+rVV10": {"on_each_member's_sign": {"agree": 6, "disagree": 0}, "on_each_pair's_order": {"agree": 15, "disagree": 0}, "mean_difference": -0.597, "mean_absolute_difference_as_percent_of_the_mean_size": 18.1, "mean_absolute_difference_in_changes_between_members_as_percent_of_their_mean_size": 10.5}}}]}